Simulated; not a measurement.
{"formula": "Ba2InBi4", "space_group": "I4/mmm", "property": "optical response and colour of a metal", "method": {"name": "r²SCAN+rVV10", "program": "dft", "known_error": "In our tests on 21 metals, its reflectance near 633 nm missed the measured one by 4 percentage points in the median, but by 19 to 28 in copper, TiN and AuAl₂, and in an earlier test by 38 in VN."}, "notes": ["The spectrum is that of independent particles, without local fields or spin–orbit coupling. The free electrons' damping isn't calculated, but taken as 0.1 eV. The transitions between bands are smeared by 0.1 eV, and their lifetimes, which would smooth peaks and dips, are left out.", "A reflectance is a flat surface's at normal incidence, and the colour is that of its mirror reflection in daylight. They and ε are means over polarisations. The film is free-standing and has that mean ε, and the sunlight is AM1.5G. The sphere is far smaller than the wavelength, and a value for a range is a mean over photon energy.", "The lowest plasmon is taken as the first energy at which ε₁ rises through zero with an ε₂ under 2, or under 5 if that zero is sharp. The strongest peak of energy loss can lie far higher. Over 8 eV ε₁ often grazes zero, so the plasmon can be many eV wide, and another zero could have counted. Its energy hasn't been tested against measurement."], "structure": {"cell": {"a": 6.886, "c": 10.743}, "sites": [["Ba", "4c", 0, 0.5, 0], ["In", "2a", 0, 0, 0], ["Bi", "8f", 0.25, 0.25, 0.25]], "relaxed_in": "r²SCAN+rVV10", "starting_structure": "a calculated one from the Alexandria database"}, "values": {"unscreened_plasma_energy_of_free_electrons_eV": 5.45, "least_unscreened_plasma_energy_over_polarisations_eV": 1.93, "polarisation_of_plasmon_and_onset": "across c", "lowest_plasmon_eV": 10.32, "interband_onset_eV": null, "reflectance_percent": {"450 nm": 61, "550 nm": 65, "633 nm": 70, "650 nm": 70}, "permittivity_at_633_nm": {"ε1": -9.7, "ε2": 12}, "interband_ε2": {"0.5 eV": 52, "0.75 eV": 32, "1 eV": 27, "1.25 eV": 20, "1.5 eV": 16, "2 eV": 11, "3 eV": 6.3, "5 eV": 4.7}, "plasmonic_quality_−ε1/ε2_at_633_nm": 0.83, "colour_CIELAB": {"L*": 85, "a*": 3, "b*": 4, "C*": 5}, "sunlight_absorbed_by_an_opaque_piece_percent": 30, "daylight_through_a_10_nm_film_percent": 39, "width_of_hyperbolic_range_eV": 0.2, "absorption_of_a_small_sphere_in_water_um2_per_um3": {"400 to 700 nm": 24, "700 to 1350 nm": 3.5}, "mean_interband_ε2_from_800_to_2500_nm": 27}, "ground_state": {"method": "r²SCAN+rVV10", "program": "dft", "energy_above_hull_meV_per_atom": 105, "magnetic_order": "none"}, "notes_on_the_results": {"notes": ["The free electrons' plasma energy is 5.45 eV (6.5 across c and 1.9 along c). The plasmon is given for light polarised across c, where the crystal conducts best. With the transitions between bands, the lowest plasmon lies at 10.32 eV, where that polarisation's ε₁ rises through zero and ε₂, with the free electrons' part, is 0.64.", "For light polarised across c, the ε₂ of the transitions between bands is already over 1 at 0.3 eV, the lowest energy that is looked at, so no onset is given. A clear window, in which it stays under 1 just above the plasmon, is looked for only where the plasmon lies under 5 eV.", "At 633 nm, by axis, ε is −16 + 8.8i across c and 2.3 + 18i along c. Depending on the polarisation, it reflects 80% across c and 50% along c, a contrast of 30 points.", "The absorption of a small sphere of it in water has no strong, clear peak between 0.5 and 5 eV, but rises to 80 μm² per μm³ by 5 eV. The sphere's plasmon needs ε₁ near −3.5 and a small ε₂.", "From 0.59 eV to 0.79 eV the crystal is hyperbolic: ε₁ is negative for one polarisation and positive for another, and in both larger in size than ε₂. The loss matters least at 0.70 eV, where ε is −104 + 53i across c and 23 + 20i along c. Its lower end is set by the positive ε₁, and just beyond it ε is 19 + 19i along c. Its upper end is set by the positive ε₁, and just beyond it ε is 24 + 25i along c."]}, "run_times": {"this_property": ["r²SCAN+rVV10 single point with independent-particle optics (7 atoms, 245 k-points, 126 bands, k·p interpolation between the k-points): 96 s on 4 vCPUs (Intel Xeon)."]}}